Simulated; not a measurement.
{"formula": "CaMg2CrN4", "space_group": "Pmn2_1", "property": "electric field gradients and quadrupole couplings", "method": {"name": "r²SCAN", "program": "dft", "known_error": "In our tests on 74 crystals, 83 quadrupole couplings of various elements lay typically 10% from the measured ones, and within 25% four times in five, though small ones can be far off."}, "notes": ["The gradients are for atoms at rest. Vzz is the tensor's principal value of largest size. A coupling is the size of eQVzz/h, for the isotope's tabulated quadrupole moment Q (Stone, IAEA, INDC(NDS)-0833, 2021). A site's number counts its element's sites in the structure's order.", "The remaining notes are on the crystal's structure and ground state.", "The gap in r²SCAN is typically 20 to 30% too narrow, by our tests."], "caution": "Some of these results are doubtful; see the notes after them.", "structure": {"cell": {"a": 7.018, "b": 5.681, "c": 5.235}, "sites": [["Ca", "2a", 0, 0.1529, 0], ["Mg", "4b", 0.2442, 0.3312, 0.4818], ["Cr", "2a", 0, 0.8096, 0.4691], ["N", "2a", 0, 0.1183, 0.5249], ["N", "2a", 0, 0.7686, 0.1426], ["N", "4b", 0.202, 0.6775, 0.5906]], "relaxed_in": "r²SCAN", "starting_structure": "a calculated one from the Alexandria database"}, "values": {"sites": {"Ca": {"Vzz_1e21_V_per_m2": -1.71, "asymmetry": 0.42, "isotope": "43Ca", "quadrupole_coupling_size_MHz": 1.68, "highest_NQR_line_MHz": 0.354}, "Mg": {"Vzz_1e21_V_per_m2": 0.78, "asymmetry": 0.72, "isotope": "25Mg", "quadrupole_coupling_size_MHz": 3.77, "highest_NQR_line_MHz": 1.04}, "Cr": {"Vzz_1e21_V_per_m2": -1.96, "asymmetry": 0.58, "isotope": "53Cr", "quadrupole_coupling_size_MHz": 7.1, "highest_NQR_line_MHz": 3.75}, "N1": {"Vzz_1e21_V_per_m2": 0.88, "asymmetry": 0.31, "Vzz_axis": "along b (towards a neighbouring Cr)", "isotope": "14N", "quadrupole_coupling_size_MHz": 0.437, "highest_NQR_line_MHz": 0.362}, "N2": {"Vzz_1e21_V_per_m2": 0.74, "asymmetry": 0.99, "isotope": "14N", "quadrupole_coupling_size_MHz": 0.364, "highest_NQR_line_MHz": 0.363}, "N3": {"Vzz_1e21_V_per_m2": -0.69, "asymmetry": 0.72, "Vzz_axis": "at 84° to its shortest bond (to Cr)", "isotope": "14N", "quadrupole_coupling_size_MHz": 0.343, "highest_NQR_line_MHz": 0.32}}}, "ground_state": {"method": "r²SCAN", "program": "dft", "energy_above_hull_meV_per_atom": 24, "magnetic_order": "none"}, "notes_on_the_results": {"notes": ["By Löwdin's projections, N1's p orbital along the axis of Vzz holds 1.43 electrons, and the two across it 1.52 each on average; N2's p orbital along the axis of Vzz holds 1.39 electrons, and the two across it 1.51 each on average; N3's p orbital along the axis of Vzz holds 1.51 electrons, and the two across it 1.46 each on average. These counts move charge from anions to cations, so they compare only between sites with like neighbours, and to about 0.03 electron. In our tests an imbalance of under 0.2 electron followed the gradient poorly.", "Where the asymmetry is near 1, Vzz's sign and axis say little."]}, "run_times": {"this_property": ["r²SCAN single point with electric field gradients (16 atoms, 200 k-points): 26 s on 4 vCPUs (AMD EPYC).", "r²SCAN single point (16 atoms, 200 k-points): 38 s on 4 vCPUs (AMD EPYC).", "Together these used 4.3 vCPU-minutes."]}}